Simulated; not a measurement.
{"formula": "Ra2Cu2Cm2Ti2O11", "space_group": "P4/mmm", "property": "relaxed structure and formation energy", "method": {"name": "r²SCAN+U (U = 3 eV on Cu and 1.4 eV on Ti)", "program": "dft", "known_error": "On oxides, oxysalts and halides of mono- and divalent Cu in our tests, each left out of the fit of its elements' energies, it missed measured formation enthalpies by 0.02 eV per atom on average."}, "notes": ["DFT took every step of the relaxation. No distortion of lower symmetry was looked for, except any that an order of spins or orbitals brings, so the crystal may be unstable against one.", "The values with spin–orbit coupling rest on a further run, with no atom moved and the spins started along c. All the others leave it out. With Pa to Cm we haven't tested the coupling's effect on the formation energy against measurement, and it can differ much between functionals and between programs.", "The hull is built from a list of measured and predicted phases of these elements, in the same method. Most of those were relaxed by a learned potential and then loosely by DFT, which in a few left the potential's cell as it was.", "The energies of the metals with a U, and of O₂, F₂ and Cl₂, each have a shift that is fitted to measured formation enthalpies.", "The density takes Cm's mass number as 247.", "A label such as Cm1 counts that element's sites, in the structure's order.", "Our list of phases has no other structure of this formula, so none was compared.", "Nearly all the compounds of Cm and Ra from which the hull is built are copies of like elements' compounds, so a missing competing phase is likelier than usual.", "Radium and curium have no stable isotopes, so this crystal is radioactive.", "Its gap is called direct or indirect in the zone of the magnetic cell, which is twice as large as the crystal's primitive cell and folds its bands.", "Its band edges weren't searched for again with spin–orbit coupling, so its gap with that may be too wide. Its two gaps alone don't show whether spin–orbit coupling has inverted the bands.", "In our tests on ten oxides and oxychlorides of divalent Cu, the gap in r²SCAN with a U missed measured ones by 0.4 eV on average, and was from 1.0 too narrow to 0.4 too wide.", "With spin–orbit coupling a gap in r²SCAN+U is usually too narrow, unless the bands are inverted, so it needn't be nearer the real one than the gap without.", "r²SCAN+U can choose the wrong magnetic order, or give one to a crystal that really has none."], "caution": "Some of these results are doubtful; see the notes after them.", "values": {"formation_energy_eV_per_atom": -2.855, "energy_above_hull_meV_per_atom": 7, "band_gap_eV": 0.39, "gap_is_direct": false, "least_direct_gap_eV": 0.74, "density_g_per_cm3": 8.99, "volume_Å3_per_atom": 13.08, "magnetic_order": "antiferromagnetic", "kind_of_order_is_decided_in_this_method": true, "net_moment_μB_per_formula_unit": 0.0, "formation_energy_with_spin_orbit_eV_per_atom": -2.845, "band_gap_with_spin_orbit_eV": 0.15, "dimensions_of_bonding": 3, "is_polar": false, "nearest_neighbours_Å": {"Ti–O": 1.85, "Cu–O": 1.97, "Cm–O": 2.47, "Ra–O": 2.81}, "neighbours": {"Ra": "12 O (4 at 2.81, 4 at 3.01 and 4 at 3.18 Å) [distorted RaO₁₂ cuboctahedron]", "Cu": "5 O (4 at 1.97 and 1 at 2.54 Å)", "Cm1": "12 O (8 at 2.65 and 4 at 2.78 Å) [CmO₁₂ cuboctahedron]", "Cm2": "8 O at 2.47 Å [CmO₈ cube]", "Ti": "6 O (1 at 1.85 and 5 at 1.98 Å) [TiO₆ octahedron, angles 84 to 96°]", "O1": "2 Ti at 1.98 Å (180° apart) and 4 Cm at 2.78 Å", "O2": "1 Ti at 1.85 Å, 1 Cu at 2.54 Å and 4 Ra at 2.81 Å", "O3": "2 Ti at 1.98 Å (168° apart), 2 Cm at 2.65 Å and 2 Ra at 3.18 Å", "O4": "2 Cu at 1.97 Å (170° apart), 2 Cm at 2.47 Å and 2 Ra at 3.01 Å"}, "shortest_distances_of_other_pairs_Å": {"Cu–Cm": 3.24, "Cu–Cu": 3.35, "Cm–Ti": 3.41, "Ra–Cu": 3.48, "Ra–Ti": 3.6, "Ra–Cm": 3.78, "Ra–Ra": 3.93, "Cm–Cm": 3.93, "Ti–Ti": 3.93}, "lowest_mixture_of_other_formulas": [{"formula": "Ra6Cm2Ti4O17", "space_group": "P6_3/mmc", "share_of_atoms": 0.509, "formation_energy_eV_per_atom": -3.319, "structure_is_by_analogy": true}, {"formula": "Cm2TiO5", "space_group": "Pnma", "share_of_atoms": 0.281, "formation_energy_eV_per_atom": -3.57, "structure_is_by_analogy": true}, {"formula": "CuO", "space_group": "C2/c", "share_of_atoms": 0.21, "formation_energy_eV_per_atom": -0.813, "structure_is_from": "the Materials Project"}], "energy_above_that_mixture_meV_per_atom": 7}, "structure": {"cell": {"a": 3.929, "c": 16.094}, "sites": [["Ra", "2g", 0, 0, 0.2653], ["Cu", "2h", 0.5, 0.5, 0.3959], ["Cm", "1a", 0, 0, 0], ["Cm", "1b", 0, 0, 0.5], ["Ti", "2h", 0.5, 0.5, 0.123], ["O", "1c", 0.5, 0.5, 0], ["O", "2h", 0.5, 0.5, 0.2382], ["O", "4i", 0, 0.5, 0.1102], ["O", "4i", 0, 0.5, 0.4068]], "relaxed_in": "r²SCAN+U (U = 3 eV on Cu and 1.4 eV on Ti)", "before_relaxation": {"source": "a guess, made by putting other elements into another crystal's structure, with its cell estimated from like compounds, by learned potentials and a fit to DFT's volumes", "space_group": "P4/mmm", "cell": {"a": 3.923, "c": 16.174}, "sites": [["Ra", "2g", 0, 0, 0.2659], ["Cu", "2h", 0.5, 0.5, 0.3961], ["Cm", "1a", 0, 0, 0], ["Cm", "1b", 0, 0, 0.5], ["Ti", "2h", 0.5, 0.5, 0.1233], ["O", "1c", 0.5, 0.5, 0], ["O", "2h", 0.5, 0.5, 0.2393], ["O", "4i", 0, 0.5, 0.1093], ["O", "4i", 0, 0.5, 0.4068]]}}, "notes_on_the_results": {"notes": ["One compound that might be among its lowest competing phases, Ra₁₀Cu₁₅Cm₅O₃₃ (structure by analogy, space group P-1, with 63 atoms in its primitive cell), went uncalculated, so the energy above the hull may be too low.", "Through its 12 O, Ra shares faces with 4 Ra, 4 Cu, 2 Cm and 4 Ti, and corners with 4 Ra and 8 Cm. Through its 5 O, Cu shares faces with 4 Ra, edges with 4 Cm, and corners with 4 Cu (Cu–O–Cu 170°) and 1 Ti. Through its 12 O, Cm1 shares faces with 2 Ra, 4 Cm and 8 Ti, and corners with 8 Ra and 4 Cm. Through its 8 O, Cm2 shares faces with 2 Ra, edges with 8 Cu and 4 Cm, and corners with 8 Ra. Through its 6 O, Ti shares faces with 4 Ra and 4 Cm, and corners with 1 Cu and 5 Ti (Ti–O–Ti 168 to 180°).", "The formation energy is relative to bcc Ra, Cu's fitted energy, antiferromagnetic distorted double hcp Cm, Ti's fitted energy and O₂'s fitted energy.", "The relaxed crystal is itself among the listed phases, one built by analogy with a form of Ba₂Sm₂Cu₂Ti₂O₁₁.", "Occupations of the d shells' natural orbitals, out of 1 for each spin, with U = 3 eV on Cu and 1.4 eV on Ti: Cu, majority 1.00 × 3, 0.98, 0.97 and minority 1.00 × 3, 0.97, 0.44; Ti, 0.31, 0.28, 0.19 × 2, 0.15 in both spins.", "The electrons with a U may settle in several states, and this is the lowest that a search found in this cell."]}, "run_times": {"relaxation_and_ground_state": ["r²SCAN+U single point, 14 runs (spin-polarised): from 43 s (19 atoms, 32 k-points) to 3.4 min (38 atoms, 16 k-points, light settings) on 4 vCPUs (Intel Xeon), summing to 21 min.", "r²SCAN+U single point, 7 runs (spin-polarised): from 36 s to 3.7 min (both of those: 19 atoms, 507 k-points) on 16 vCPUs, summing to 12 min.", "r²SCAN+U search for the lowest filling of the orbitals, 3 runs (spin-polarised, light settings): from 59 s to 3.7 min (both of those: 19 atoms, 16 k-points) on 4 vCPUs (Intel Xeon), summing to 6.8 min.", "r²SCAN+U relaxation, 3 runs (spin-polarised): from 2.8 min (19 atoms, 196 k-points, 7 steps) to 6.3 min (19 atoms, 196 k-points, 8 steps) on 16 vCPUs (Intel Xeon), summing to 14 min.", "r²SCAN+U single point with band energies, 3 runs (38 atoms, spin-polarised): from 1.8 min (32 k-points, bands at 12 k-points) to 4.9 min (100 k-points, bands at 41 k-points) on 16 vCPUs (Intel Xeon), summing to 10 min.", "r²SCAN+U+SOC single point with band energies (38 atoms, 32 k-points, bands at 12 k-points): 17 min on 16 vCPUs (Intel Xeon).", "Together these used 16 vCPU-hours."]}}